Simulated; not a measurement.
{"formula": "MgB4", "space_group": "Pnma", "property": "core-level binding energy in X-ray photoemission", "of": {"line": "Mg 2p3/2"}, "method": {"name": "HSE06 without the valence electrons' spin–orbit coupling, with a core electron taken out of one atom in a supercell of 80 atoms, and the valence electrons relaxed (ΔSCF)", "program": "dft", "known_error": "In our tests without moments, this calculation in HSE06 missed 25 measured lines of B to Ti by 0.45 eV on average, mostly on the low side."}, "notes": ["The hole leaves the supercell charged. The DFT code adds 0.22 eV for its periodic images, with the electrons' permittivity of 8.9 to 12.6 that it gives in r²SCAN.", "Counted from the valence band's top, an energy tells as much of that top as of the atom's charge, and a spectrum that is counted from the Fermi level would lie higher.", "The energies are the calculation's own, with no measured line to set their scale. In the supercell, the DFT code's search for a lower state of the electrons was off. Satellites, vibrations and surfaces are left out."], "caution": "The crystal's structure or ground state is in some doubt; see the notes after the results.", "structure": {"cell": {"a": 5.483, "b": 4.38, "c": 7.398}, "sites": [["Mg", "4c", 0.043, 0.25, 0.1386], ["B", "4c", 0.0521, 0.25, 0.6478], ["B", "4c", 0.2214, 0.25, 0.8477], ["B", "8d", 0.1328, 0.0581, 0.4372]], "relaxed_in": "r²SCAN", "starting_structure": "a measured one from the Crystallography Open Database"}, "values": {"binding_energy_from_the_valence_band_top_eV": 51.04, "counted_from": "the valence band's top"}, "ground_state": {"method": "r²SCAN", "program": "dft", "energy_above_hull_meV_per_atom": 0, "magnetic_order": "none"}, "notes_on_the_results": {"notes": ["The same calculation in plain r²SCAN gives 52.58 eV. Part of that difference is the core's own, and alike in all of the element's crystals.", "The remaining notes are on the crystal's structure and ground state.", "In r²SCAN, a gap as narrow as this crystal's is often half the real one, or less."]}, "run_times": {"this_property": ["HSE06 single point (20 atoms, 64 k-points): 28 s on 16 vCPUs (AMD EPYC).", "r²SCAN DFPT permittivity and Born charges with their ground state (20 atoms, 180 k-points, 1,568-point k-mesh for the field's response in a reduced basis): 2.2 min on 16 vCPUs (Intel Xeon).", "pydefect, image-charge correction: 2 s on 4 vCPUs (AMD EPYC).", "HSE06 ΔSCF core-level binding energy from a ground state and a spin-polarised core-hole run (80 atoms, 16 k-points): 17 min on 32 vCPUs (AMD EPYC).", "r²SCAN single point (20 atoms, 64 k-points): 3 s on 4 vCPUs (AMD EPYC).", "r²SCAN ΔSCF core-level binding energy from a ground state and a spin-polarised core-hole run (80 atoms, 16 k-points): 69 s on 16 vCPUs (AMD EPYC).", "Together these used 9.9 vCPU-hours."]}}